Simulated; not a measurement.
{"formula": "IrSn2", "space_group": "Fm-3m", "property": "relaxed structure and ground state", "method": {"name": "r²SCAN", "program": "VASP 6.6.1", "in_general": "The crystal is relaxed with density functional theory in VASP, a plane-wave PAW code, using r²SCAN, a meta-GGA functional, with spin. DFT starts from a learned potential's guess (PET-MAD or PET-OMat) where that lies near the starting structure, and from the starting structure too where the guess goes far. A few collinear magnetic orders are tried wherever a moment survives, and the relaxation keeps the starting symmetry unless such an order lowers it. All this is at 0 K, for perfectly ordered crystals, without zero-point energy, spin–orbit coupling, a Hubbard U or long-range dispersion forces. VASP gives the energies, forces and stresses, and our own optimiser moves the atoms and the cell, with the stress corrected for the finite cutoff.", "caveats": ["Grey tin, the reference for Sn, really lies about 0.02 eV per atom below white tin, the metal (Mehl et al., arXiv:2010.07168), and r²SCAN makes that 0.13. So a metal's formation energy can be about 0.1 eV too high for each Sn atom, as our fit to measured intermetallics also finds, with a wide scatter. That changes its energy above competing phases only as far as elemental Sn is one of those competing phases."]}, "notes": ["Grey tin, the reference for Sn, really lies about 0.02 eV per atom below white tin, the metal (Mehl et al., arXiv:2010.07168), and r²SCAN makes that 0.13. So a metal's formation energy can be about 0.1 eV too high for each Sn atom, as our fit to measured intermetallics also finds, with a wide scatter. That changes its energy above competing phases only as far as elemental Sn is one of those competing phases."], "structure": {"cell": {"a": 6.368}, "sites": [["Ir", "4a", 0, 0, 0], ["Sn", "8c", 0.25, 0.25, 0.25]], "relaxed_in": "r²SCAN", "starting_structure": "a measured one from the Crystallography Open Database", "before_relaxation": {"space_group": "Fm-3m", "cell": {"a": 6.338}, "sites": [["Ir", "4a", 0, 0, 0], ["Sn", "8c", 0.25, 0.25, 0.25]]}}, "values": {"volume_Å3_per_atom": 21.52, "density_g_per_cm3": 11.05, "formation_energy_eV_per_atom": -0.295, "cohesive_energy_eV_per_atom": 4.81, "band_gap_eV": 0.0, "magnetic_order": "none"}, "measured": ["Measured at an unlisted temperature: a = 6.338 Å (Wyckoff, Crystal Structures, volume 1, 1963; COD 9009019). The relaxed volume is 1.4% larger."], "notes_on_the_results": {"notes": ["Relaxed IrSn₂: space group Fm-3m, 3 atoms in the primitive cell, 21.52 Å³ per atom, 11.05 g/cm³", "Neighbours: Ir has 8 Sn at 2.76 Å [cube]. Sn has 4 Ir at 2.76 Å and 6 Sn at 3.18 Å.", "Formation energy: −0.295 eV per atom, from fcc Ir (space group Fm-3m) and grey Sn (space group Fd-3m).", "Cohesive energy: 4.81 eV per atom, from free atoms. The elements' own are Ir 7.09, Sn 3.22. These all leave out spin–orbit coupling, which usually lowers a free atom's energy more than a bound one's, and so would probably lower the crystal's cohesive energy by up to about 0.45 eV per atom.", "Magnetism: no moments. No lower state came from starting with parallel spins.", "Band gap (r²SCAN): none, so it is a metal. The density of states at the Fermi level, averaged over about 0.1 eV, is 0.43 per eV per atom."]}, "run_times": {"this_calculation": ["VASP, r²SCAN single point, 3 runs (3 atoms, light settings): from 32 s (7×7×7 k-mesh) to 57 s (7×7×7 k-mesh, spin-polarised) on 4 vCPUs (AMD EPYC), summing to 2.1 min.", "The learned potential PET-OMat, finite-difference Hessian to precondition DFT's relaxation, 2 runs (3 atoms): 7 s each on 4 vCPUs (Intel Xeon).", "VASP, r²SCAN relaxation, 2 runs (3 atoms, 2 steps): 75 s (7×7×7 k-mesh) and 2.9 min (12×12×12 k-mesh) on 4 vCPUs (AMD EPYC).", "VASP, r²SCAN single point with band energies (3 atoms, 9×9×9 k-mesh, bands at 72 k-points): 97 s on 4 vCPUs (AMD EPYC).", "Together these used 32 vCPU-minutes."]}}